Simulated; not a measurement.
{"title": "Selective deposition: HfCl₄ [hafnium tetrachloride] on a layer of the inhibitor pyrrole on bare Cu(111)", "layer": {"each_molecule_binds_by": "pyrrole → C₄H₄N* + ½ H₂", "molecules_in_the_full_cell": 6, "molecules_per_nm2": 4.0, "note": "The layer is taken as given here, whether or not it would form and last at a process's temperature."}, "notation": "A star marks what is bound to the surface, and an inhibitor's group is written as its formula in square brackets.", "series": [{"series": "Selective deposition: HfCl₄ [hafnium tetrachloride] on a layer of pyrrole on each surface", "what_changes": "the surface"}, {"series": "Selective deposition: each precursor on a layer of pyrrole on bare Cu(111)", "what_changes": "the precursor"}, {"series": "Selective deposition: HfCl₄ [hafnium tetrachloride] on a layer of each inhibitor on bare Cu(111)", "what_changes": "the inhibitor"}], "method": {"slab": "The slab was cut from the bulk crystal, with 4 atomic layers. The lowest 2 are held at the bulk's places. Its pattern was then repeated in a wider cell. Learned potentials proposed the layer's packing. For this record DFT relaxed all but the 54 held atoms of the slab's 162 (Cu₁₀₈C₂₄H₂₄N₆), in a periodic cell of 13.08 by 13.08 Å at 120° (1.48 nm²) that is 27.5 Å high. Those atoms and that height are the full layer's.", "dft": "Plane-wave PAW DFT, with a cutoff of 510 eV (around which the plane waves fade out), a 2×2 mesh of k-points shifted from Γ by 0.5 and 0.5 of a step, Gaussian smearing of 0.2 eV and a dipole correction. Each gas is one molecule in a box, at the same cutoff. Structures were converged on r²SCAN+rVV10's own forces, to 0.05 eV/Å, or at worst 0.1, unless a doubt says otherwise, by our optimiser, in which a learned potential only chooses the next point. Each energy is then a single point with a search for lower electronic states, magnetic ones included. The values in optB88-vdW and rev-vdW-DF2 are such single points on r²SCAN+rVV10's structures, and not those methods' own minima or saddles.", "search": "The structures were proposed by the potential PET-MAD (PET-MAD-S 1.6, learned from r²SCAN without spin), with D3(BJ) added. For binding, the whole precursor was dropped on the layer from up to 32 starts, and the lowest were briefly annealed with the layer. A reaction's own start counts as bound too, unless the potential's way in to it has a hump that would hinder it. A lower start behind such a hump is noted, or listed as a reaction if it binds by over 1.8 eV. Each search's energies count from the lowest, in DFT, of a few forms of the layer alone, among them any lower one that it had itself made. These reactions were searched, unless a note says otherwise: the sort that is fastest on the clean face and up to two others, at the roomiest places that the layer leaves, and the likeliest of a few sorts of attack on the inhibitor. For each, the precursor was lowered into the layer from up to 32 starts, held with its bonds half made, and annealed. The lowest structures were climbed to saddles, or scanned along those bonds. Where the top was low, the precursor was also drawn back out by stages, to look for a higher point on its way in. DFT then converged the best path's top and its products, but didn't follow the path between them. A saddle has a negative curvature in DFT along the reacting bonds, and may have soft unstable motions besides. Where none was reached, the top is a structure that springs held, without the springs' energy, which can lie above or below the true saddle. Where the way in has a top too, the values are for the one whose free energy at 500 K is estimated to be higher, and each rate takes whichever is higher by its own method and temperature. A second learned potential also annealed some of the best structures, and its structure is used where DFT found that clearly lower. A lower pose or path, or another reaction altogether, may exist.", "states": "All of these are r²SCAN+rVV10's, unless a key names another method. An atom's number is its place in the cell, and a bonded neighbour is any atom within about 1.3 times the sum of the covalent radii, which at a saddle can be a mere contact. Energies count from the surface before the step, with any arriving gas far away. The dipole is the whole cell's, and is positive where its positive end is on top. The room above a site is the mean distance to the inhibitors' nearest heavy atom from points 1.5, 3 and 4.5 Å above it, each counted up to 6 Å. Positions are those of the precursor and the atoms that hold it, with the vacuum along +z.", "rates": "Rates are by transition-state theory, from each named method's energies on r²SCAN+rVV10's structures, with a value for each temperature. The spread is the range of the methods' logarithms. rev-vdW-DF2 and optB88-vdW are close kin, so their agreement shows little. Gases are ideal, with their translation, rigid rotation, symmetry number and spin. Vibrations from the clean face are r²SCAN+rVV10's harmonic ones for the same sort of state without the inhibitor, so they leave out any entropy that crowding takes. Estimated vibrations come from a rule of ours, which turns a gas's rigid motions into soft vibrations and is fitted to calculated ones, so their prefactors are only typical ones. On 919 calculated states, most of them outside that fit, it misses the free energy's thermal part by 12% on average (about 13-fold in a rate at 280 °C), and by far more with bulky ligands, so it's shifted to match a like calculated state where there is one. Every site is taken to cover 0.2 nm², to match the calculated one, to ignore its neighbours and to trap each molecule that strikes it while it's empty. Desorption follows from that by detailed balance. “At once” marks a constant over kT/h, about 10¹³ s⁻¹, where this theory fails and no spread is given. A reaction's rate is how fast an unreacted site is converted for good, if that were its only reaction. A product can fall back until its by-product leaves, or until a further step uses it up, which is assumed to take a second. Only the time that a site spends unreacted is counted, so a rate can exceed that step's. The rate includes the wait for a molecule, so it can't exceed the collisions, and methods that all reach that limit may still differ on the barrier. Tunnelling, other conformers and a weakly bound molecule's free gliding are left out, so the spread isn't the whole error. These are single steps on an ideal face, and not rates of growth."}, "known_errors": ["This method's transition states missed our check against measurements: r²SCAN+rVV10 put 18 of 19, mostly of small molecules on silicon and metals, lower against the gas than experiments do, and was off by 0.38 eV on average (76% of their mean size, or 3.7 decades in a rate at 250 °C), and rev-vdW-DF2 by 0.30 eV (59%). A second check judged r²SCAN+rVV10's mean errors by pass marks that we fixed beforehand. Its measurements are mostly of small molecules, and its desorptions mostly of weakly bound ones, near 200 K. The 55 free-energy barriers to desorption from metals were 22% off, mostly too high, which passes, but is no better than guessing one value for all (rev-vdW-DF2 was 30% off, mostly too low, and misses). Without Au and Ag r²SCAN+rVV10's error is 32%, which would miss. The 31 on bare oxides and graphite were 18% off, which passes (rev-vdW-DF2 was 29% off, and misses). The 20 prefactors of desorption were 1.5 decades off, mostly too high, which only just passes, but is no better than guessing one value for all. The 16 free-energy barriers to a first reaction on metals were 26% off, mostly too low, which misses (rev-vdW-DF2 was 26% off, mostly too low, and misses). The 14 free-energy barriers to a layer's decomposition on metals were 51% off, mostly too high, which misses, and is no better than guessing one value for all (rev-vdW-DF2 was 50% off, and misses). The worst was four times too high, in a perfect layer that left its fragments no free site, and 3 more layers gave no value. The 10 chances that a precursor reacts at a collision were 4.2 decades off, too high in 8, which misses, and is no better than guessing one value for all (rev-vdW-DF2 was 4.0 decades off, too high in 8, and misses). About half of those references are our estimates from the dose that saturates a face, whereas the calculation is for its best site. The 12 chances that H₂ or CH₄ reacts at a collision with a metal were 1.6 decades off, too high in 12, which passes (rev-vdW-DF2 was 1.0 decades off, too high in 10, and passes). The 43 full layers' densities were 27% off, which misses. On metals the outcome was right for 42 of 43 molecules that react on heating, and 18 of 27 that leave whole, which misses. Another 5 of its slowest cases hadn't ended. No rate was checked for a precursor of Mo, Ru or Hf, on a native oxide, or for any precursor on a layer.", "The layer is one packing in a small periodic cell, on an ideal slab, and a missing molecule repeats in every cell. A real layer has a range of gaps, and boundaries and dirt, and can spread aside to make room. A co-reactant can also change it, as by hydrolysing a silane's remaining ligands. So these numbers don't say whether a real film grows. No barrier in a layer has been checked against a measurement.", "Forty cases on layers were searched again, from another seed and with twice the effort. In r²SCAN+rVV10, 76 bound states moved by 0.06 eV on average (5% of the binding), and three were lower by 0.2 to 0.9 eV. 126 reactions' tops moved by 0.15 eV (13% of their mean distance from the gas's level): 12 were lower by 0.2 to 1.3 eV, and 14 higher by 0.2 to 1.0. So the fastest rate at 250 °C moved over a hundredfold on 17 of 75 faces. Both searches share their potentials and their rules for sites, and can miss the same path.", "Outside the rates, energies are electronic ones, extrapolated to no smearing, with no zero-point, thermal or entropy terms and no spin–orbit coupling. They hold for this slab and coverage, and the slab's size wasn't varied for this case.", "These are calculated steps on ideal slabs, and no forecast of whether or where a film grows, even where the methods agree. A rule that we built on such steps called 22 of 50 published cases of selective deposition rightly (44%), where always saying “no selectivity” gets 25."], "on_the_full_layer": {"the_layer_alone": {"room_above_the_roomiest_site_Å": 3.1, "work_function_eV": 4.48, "dipole_e_Å": 0.39}, "binding": {"doubts": ["Some of these results are doubtful; see the notes after them."], "value": {"quantity": "adsorption energy of the whole precursor, which is negative where it binds", "eV": {"r²SCAN+rVV10": -1.21, "optB88-vdW": -1.12, "rev-vdW-DF2": -0.9}, "agreement": "The slab's 3 methods with dispersion agree on the sign, and span 0.31 eV, or 26% of r²SCAN+rVV10's value."}, "held_by": "bonding of its Hf to an inhibitor's N and bonding of its Cl to the face's Cu", "shortest_distances_Å": {"its Cl to the face's Cu": 2.45, "its Hf to an inhibitor's N": 2.21}, "height_of_its_Hf_above_the_undisturbed_layer's_highest_heavy_atom_Å": 0.2, "bader_charge_of_the_bound_molecule_e": -0.07, "notes_on_the_results": {"doubts": ["The search moved inhibitors by up to 3.2 Å across the face, and the energies include that. No barrier to those moves was calculated, so the layer may block more than this shows."]}}, "reactions": [{"sort": "scission of its Hf–Cl bond", "equation": "HfCl₄ → HfCl₃* + Cl*"}, {"sort": "an attack at the N that anchors the inhibitor, with a ligand going to the face's Cu", "equation": "[C₄H₄N]* + HfCl₄ → Cl* + [C₄H₄N]HfCl₃*", "outcome": "DFT converged a saddle. On the way in between the inhibitors, the potential found no hump that lay above both its own top of the reaction and a level 1.1 eV under the gas.", "doubts": ["Some of these results are doubtful; see the notes after them."], "values": [{"quantity": "energy of the saddle, from the layer and the gas apart", "eV": {"r²SCAN+rVV10": -0.97, "optB88-vdW": -0.85, "rev-vdW-DF2": -0.66}, "agreement": "The slab's 3 methods with dispersion agree on the sign, and span 0.31 eV, or 32% of r²SCAN+rVV10's value."}, {"quantity": "barrier, from the bound precursor to the saddle", "eV": {"r²SCAN+rVV10": 0.24, "optB88-vdW": 0.27, "rev-vdW-DF2": 0.25}, "agreement": "The slab's 3 methods with dispersion span 0.03 eV, or 13% of r²SCAN+rVV10's value."}, {"quantity": "reaction energy with all the products on the surface, from the layer and the gas apart", "eV": {"r²SCAN+rVV10": -2.36, "optB88-vdW": -1.9, "rev-vdW-DF2": -1.79}, "agreement": "The slab's 3 methods with dispersion agree on the sign, and span 0.57 eV, or 24% of r²SCAN+rVV10's value."}], "states": [{"state": "the reaction's top", "energy_eV": -0.97, "lengths_Å": {"Hf163–N112": 2.17, "Hf163–Cl164": 3.46, "Cl164–Cu103": 3.37, "N112–Cu103": 2.67}, "height_of_its_Hf_above_the_undisturbed_layer's_highest_heavy_atom_Å": 0.0, "bonded_neighbours_Å": {"Cu103": "9 Cu at 2.43 to 2.56", "N112": "C111 1.39, C113 1.39, Hf163 2.17", "Hf163": "N112 2.17, Cl165 2.31, Cl167 2.33, Cl166 2.34, C147 2.57", "Cl164": "Cu86 2.38, Cu90 2.46, Cu91 2.62"}, "bader_charges_e": {"Cu103": 0.06, "N112": -1.33, "Hf163": 2.43, "Cl164": -0.61}, "work_function_eV": 4.87, "dipole_e_Å": 0.07}, {"state": "the products on the surface", "energy_eV": -2.36, "lengths_Å": {"Hf163–N112": 2.33, "Hf163–Cl164": 5.81, "Cl164–Cu103": 3.36, "N112–Cu103": 3.47}, "height_of_its_Hf_above_the_undisturbed_layer's_highest_heavy_atom_Å": -0.5, "bonded_neighbours_Å": {"Cu103": "9 Cu at 2.42 to 2.54", "N112": "C113 1.39, C111 1.40, Cu102 2.28, Hf163 2.33", "Hf163": "N148 2.32, N112 2.33, N121 2.34, Cl166 2.36, Cl167 2.37, Cl165 2.38", "Cl164": "Cu86 2.36, Cu90 2.40, Cu91 2.59"}, "bader_charges_e": {"Cu103": 0.03, "N112": -1.3, "Hf163": 2.54, "Cl164": -0.59}, "work_function_eV": 4.98, "dipole_e_Å": -0.03}], "positions_Å": {"the reaction's top": "Cu86 13.81 1.27 12.13; Cu90 13.82 -1.28 12.16; Cu91 16.00 0.01 12.15; Cu103 11.63 -0.05 12.08; C111 11.78 -2.03 14.48; N112 11.21 -0.77 14.62; C113 9.84 -0.94 14.51; C147 11.37 2.32 14.50; Hf163 11.64 0.52 16.31; Cl164 14.30 0.09 14.14; Cl165 9.71 1.30 17.31; Cl166 11.97 -1.38 17.63; Cl167 13.48 1.71 17.13"}, "notes_on_the_results": {"doubts": ["Its saddle wasn't followed down to the reactants and the products."]}}], "rates": {"celsius": [150, 250, 350], "gas_pressure_Pa": 10, "log10_collisions_with_a_site_per_second": [4.2, 4.1, 4.1], "the_whole_molecule": {"vibrations": "estimated", "entropy_of_adsorption_J_per_mol_K_at_250_C_and_1_bar": -171, "desorption": {"log10_prefactor_per_second_at_250_C": 16.8, "arrhenius_activation_energy_eV_at_250_C": {"r²SCAN+rVV10": 1.14, "rev-vdW-DF2": 0.84, "optB88-vdW": 1.06}, "log10_rate_constant_per_second": {"r²SCAN+rVV10": [3.2, 5.8, 7.6], "rev-vdW-DF2": [6.8, 8.7, 10.0], "optB88-vdW": [4.2, 6.6, 8.3], "spread": [3.6, 2.9, 2.4]}}, "log10_share_of_sites_taken_if_it_did_not_react": {"r²SCAN+rVV10": [0.0, -1.7, -3.5], "rev-vdW-DF2": [-2.6, -4.6, -5.9], "optB88-vdW": [-0.3, -2.5, -4.2], "spread": [2.6, 2.9, 2.4]}}, "reactions": [{"equation": "HfCl₄ → HfCl₃* + Cl*"}, {"equation": "[C₄H₄N]* + HfCl₄ → Cl* + [C₄H₄N]HfCl₃*, where the inhibitor's group is in square brackets", "vibrations": "estimated", "over_its_transition_state_from_the_bound_molecule": {"log10_prefactor_per_second_at_250_C": 13.1, "arrhenius_activation_energy_eV_at_250_C": {"r²SCAN+rVV10": 0.28, "rev-vdW-DF2": 0.29, "optB88-vdW": 0.32}, "log10_rate_constant_per_second": {"r²SCAN+rVV10": [9.8, 10.4, 10.8], "rev-vdW-DF2": [9.6, 10.3, 10.7], "optB88-vdW": [9.3, 10.1, 10.6], "spread": [0.5, 0.3, 0.2]}}, "log10_reverse_rate_constant_per_second": {"r²SCAN+rVV10": [-4.4, -1.2, 1.0], "rev-vdW-DF2": [-1.3, 1.3, 3.1], "optB88-vdW": [-0.2, 2.2, 3.8], "spread": [4.2, 3.4, 2.8]}, "log10_chance_that_a_colliding_molecule_reacts_before_it_leaves": {"r²SCAN+rVV10": [0.0, 0.0, 0.0], "rev-vdW-DF2": [0.0, -0.2, -2.3], "optB88-vdW": [0.0, 0.0, -1.5], "spread": [0.0, 0.2, 2.3]}, "log10_rate_per_site_per_second_if_it_were_the_only_reaction": {"r²SCAN+rVV10": [4.2, 4.1, 4.1], "rev-vdW-DF2": [4.2, 3.9, 1.7], "optB88-vdW": [4.2, 4.1, 2.6], "spread": [0.0, 0.2, 2.4]}}]}}, "on_the_layer_with_one_molecule_missing": {"the_layer_alone": {"room_above_the_roomiest_site_Å": 3.1, "work_function_eV": 4.35, "dipole_e_Å": 0.5}, "binding": {"doubts": ["Some of these results are doubtful; see the notes after them."], "value": {"quantity": "adsorption energy of the whole precursor, which is negative where it binds", "eV": {"r²SCAN+rVV10": -2.13, "optB88-vdW": -1.82, "rev-vdW-DF2": -1.68}, "agreement": "The slab's 3 methods with dispersion agree on the sign, and span 0.45 eV, or 21% of r²SCAN+rVV10's value."}, "held_by": "bonding of its Hf to an inhibitor's N and bonding of its Cl to the face's Cu", "shortest_distances_Å": {"its Cl to the face's Cu": 2.34, "its Hf to an inhibitor's N": 2.33}, "height_of_its_Hf_above_the_undisturbed_layer's_highest_heavy_atom_Å": -0.3, "bader_charge_of_the_bound_molecule_e": -0.05, "notes_on_the_results": {"doubts": ["The search moved inhibitors by up to 1.9 Å across the face, and the energies include that. No barrier to those moves was calculated, so the layer may block more than this shows."]}}, "reactions": [{"sort": "scission of its Hf–Cl bond", "equation": "HfCl₄ → HfCl₃* + Cl*", "outcome": "DFT converged a saddle.", "doubts": ["Some of these results are doubtful; see the notes after them."], "values": [{"quantity": "energy of the saddle, from the layer and the gas apart", "eV": {"r²SCAN+rVV10": -1.04, "optB88-vdW": -0.7, "rev-vdW-DF2": -0.58}, "agreement": "The slab's 3 methods with dispersion agree on the sign, and span 0.46 eV, or 44% of r²SCAN+rVV10's value."}, {"quantity": "barrier, from the bound precursor to the saddle", "eV": {"r²SCAN+rVV10": 1.08, "optB88-vdW": 1.11, "rev-vdW-DF2": 1.09}, "agreement": "The slab's 3 methods with dispersion span 0.03 eV, or 3% of r²SCAN+rVV10's value."}, {"quantity": "that top less the same reaction's on the clean face, each from its own reactants apart, in its own cell and at its own best site, which needn't be the same one", "eV": {"r²SCAN+rVV10": 0.07, "optB88-vdW": 0.0, "rev-vdW-DF2": 0.06}, "agreement": "The slab's 3 methods with dispersion span 0.07 eV, about a value near zero."}, {"quantity": "reaction energy with all the products on the surface, from the layer and the gas apart", "eV": {"r²SCAN+rVV10": -1.79, "optB88-vdW": -1.36, "rev-vdW-DF2": -1.26}, "agreement": "The slab's 3 methods with dispersion agree on the sign, and span 0.53 eV, or 30% of r²SCAN+rVV10's value."}], "states": [{"state": "the reaction's top", "energy_eV": -1.04, "lengths_Å": {"Hf154–Cl156": 3.11, "Hf154–Cu86": 3.02, "Cl156–Cu87": 2.78}, "height_of_its_Hf_above_the_undisturbed_layer's_highest_heavy_atom_Å": -1.6, "bonded_neighbours_Å": {"Cu86": "Cl156 2.34, 9 Cu at 2.41 to 2.63, Hf154 3.02", "Cu87": "9 Cu at 2.46 to 2.58", "Hf154": "N112 2.20, Cl157 2.34, Cl158 2.37, Cl155 2.62, Cl156 3.11, Cu90 2.84, Cu103 2.94, Cu86 3.02", "Cl156": "Cu86 2.34, Cu84 2.48, Hf154 3.11"}, "bader_charges_e": {"Cu86": 0.04, "Cu87": 0.07, "Hf154": 2.27, "Cl156": -0.61}, "work_function_eV": 4.6, "dipole_e_Å": 0.29}, {"state": "the products on the surface", "energy_eV": -1.79, "lengths_Å": {"Hf154–Cl156": 5.93, "Hf154–Cu86": 5.24, "Cl156–Cu87": 2.4}, "height_of_its_Hf_above_the_undisturbed_layer's_highest_heavy_atom_Å": -1.4, "bonded_neighbours_Å": {"Cu86": "Cl156 2.41, 9 Cu at 2.45 to 2.59", "Cu87": "Cl156 2.40, 9 Cu at 2.46 to 2.56", "Hf154": "N112 2.26, Cl157 2.34, Cl155 2.40, Cl158 2.44, C131 2.47, Cu108 2.90, Cu106 3.17, Cu90 3.32", "Cl156": "Cu84 2.38, Cu87 2.40, Cu86 2.41"}, "bader_charges_e": {"Cu86": 0.13, "Cu87": 0.12, "Hf154": 2.36, "Cl156": -0.58}, "work_function_eV": 4.62, "dipole_e_Å": 0.28}], "positions_Å": {"the reaction's top": "Cu84 0.72 3.72 12.12; Cu86 0.68 1.15 12.25; Cu87 2.87 2.51 12.09; Cu108 0.71 -3.80 12.15; Hf154 -0.12 -0.43 14.70; Cl155 1.08 -2.74 14.33; Cl156 1.05 2.40 14.19; Cl157 -1.43 1.01 15.99; Cl158 1.58 -0.33 16.35"}, "notes_on_the_results": {"doubts": ["Its saddle wasn't followed down to the reactants and the products.", "The search moved inhibitors by up to 3.8 Å across the face, and the energies include that. No barrier to those moves was calculated, so the layer may block more than this shows."]}}], "not_searched": ["No further reaction was searched, since in the learned potential the precursor reacts freely with the face itself."], "rates": {"celsius": [150, 250, 350], "gas_pressure_Pa": 10, "log10_collisions_with_a_site_per_second": [4.2, 4.1, 4.1], "the_whole_molecule": {"vibrations": "estimated", "entropy_of_adsorption_J_per_mol_K_at_250_C_and_1_bar": -171, "desorption": {"log10_prefactor_per_second_at_250_C": 16.8, "arrhenius_activation_energy_eV_at_250_C": {"r²SCAN+rVV10": 2.06, "rev-vdW-DF2": 1.61, "optB88-vdW": 1.76}, "log10_rate_constant_per_second": {"r²SCAN+rVV10": [-7.8, -3.0, 0.1], "rev-vdW-DF2": [-2.4, 1.3, 3.8], "optB88-vdW": [-4.1, -0.1, 2.6], "spread": [5.4, 4.3, 3.7]}}, "log10_share_of_sites_taken_if_it_did_not_react": {"r²SCAN+rVV10": [0.0, 0.0, 0.0], "rev-vdW-DF2": [0.0, 0.0, -0.2], "optB88-vdW": [0.0, 0.0, 0.0], "spread": [0.0, 0.0, 0.2]}}, "reactions": [{"equation": "HfCl₄ → HfCl₃* + Cl*", "note": "By r²SCAN+rVV10 at 150 °C its product mostly falls back, so its rate rests on the assumed further step, and would be higher if that is quicker, as when its parts move apart on the metal or one of them desorbs.", "vibrations": "from the clean face and estimated", "over_its_transition_state_from_the_bound_molecule": {"log10_prefactor_per_second_at_250_C": 13.1, "arrhenius_activation_energy_eV_at_250_C": {"r²SCAN+rVV10": 1.13, "rev-vdW-DF2": 1.14, "optB88-vdW": 1.16}, "log10_rate_constant_per_second": {"r²SCAN+rVV10": [-0.3, 2.2, 4.0], "rev-vdW-DF2": [-0.5, 2.1, 3.9], "optB88-vdW": [-0.7, 1.9, 3.7], "spread": [0.4, 0.3, 0.3]}}, "log10_reverse_rate_constant_per_second": {"r²SCAN+rVV10": [3.3, 5.0, 6.2], "rev-vdW-DF2": [4.2, 5.7, 6.8], "optB88-vdW": [4.4, 5.9, 6.9], "spread": [1.1, 0.9, 0.7]}, "log10_rate_of_first_reaching_its_product_per_site_per_second": {"r²SCAN+rVV10": [-0.3, 2.2, 3.7], "rev-vdW-DF2": [-0.5, 2.1, 3.6], "optB88-vdW": [-0.7, 1.9, 3.6], "spread": [0.4, 0.3, 0.1]}, "log10_rate_per_site_per_second": {"r²SCAN+rVV10": [-3.6, -2.8, -2.2], "rev-vdW-DF2": [-4.6, -3.6, -3.0], "optB88-vdW": [-5.1, -3.9, -3.2], "spread": [1.5, 1.1, 1.0]}}]}}, "run_times": ["annealing of the layer with the learned potential PET-MAD and D3(BJ), 2 runs (153 to 162 atoms): 418 to 434 s each on 16 vCPUs (Intel Xeon).", "search for the precursor's poses on the layer with the learned potential PET-MAD and D3(BJ), 2 runs (158 to 167 atoms): 947 to 982 s each on 16 vCPUs (AMD EPYC).", "search for the precursor's reaction in the layer with the learned potential PET-MAD and D3(BJ), 3 runs (158 to 167 atoms): 2,641 to 4,772 s each on 16 vCPUs (AMD EPYC).", "r²SCAN+rVV10 relaxation of a molecule in the DFT code, with the learned potential PET-MAD choosing the steps (5 atoms): 25 s on 8 vCPUs (AMD EPYC).", "r²SCAN+rVV10 single point of a molecule in the DFT code, with a search for lower electronic states (5 atoms): 30 s on 8 vCPUs (AMD EPYC).", "r²SCAN+rVV10 relaxation, with the learned potential PET-MAD choosing the steps, 18 runs (153 to 167 atoms): 87 to 1,917 s each on 16 vCPUs (AMD EPYC, Intel Xeon).", "anneals by molecular dynamics, and relaxations with a learned potential, and not DFT, 8 runs (158 to 167 atoms): 69 to 197 s each on one shared H100.", "r²SCAN+rVV10 single point, with a search for lower electronic states, 10 runs (153 to 167 atoms): 939 to 5,215 s each on 16 vCPUs (AMD EPYC, Intel Xeon).", "r²SCAN+rVV10 search for a saddle in the DFT code, with the learned potential PET-MAD choosing the steps, 6 runs (158 to 167 atoms): 354 to 4,042 s each on 16 vCPUs (AMD EPYC, Intel Xeon).", "rev-vdW-DF2 single point, with a search for lower electronic states, 9 runs (153 to 167 atoms): 539 to 3,193 s each on 16 vCPUs (AMD EPYC, Intel Xeon).", "optB88-vdW single point, with a search for lower electronic states, 10 runs (153 to 167 atoms): 648 to 3,357 s each on 16 vCPUs (AMD EPYC, Intel Xeon).", "rev-vdW-DF2 single point of a molecule in the DFT code, with a search for lower electronic states (5 atoms): 24 s on 8 vCPUs (AMD EPYC).", "optB88-vdW single point of a molecule in the DFT code, with a search for lower electronic states (5 atoms): 24 s on 8 vCPUs (AMD EPYC).", "a run of the DFT code that needed more memory (167 atoms): 862 s on 16 vCPUs (AMD EPYC).", "rev-vdW-DF2 single point, with a search for lower electronic states (167 atoms): 539 s on 32 vCPUs (Intel Xeon)."]}